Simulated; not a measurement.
{"formula": "EuPS3", "space_group": "P2_1/c", "property": "magnetic ground state among collinear orders", "method": {"name": "r²SCAN", "program": "dft", "known_error": "On compounds whose moments are Eu's in our tests, it told rightly whether a magnet has a net moment or is an antiferromagnet in 40 of 65, gave a net moment to 25 of the 51 antiferromagnets, and gave moments to all 6 that have no magnetic order. Its competing phases and elements may have used one too. Put on one zero, their energies agreed within 0.13 meV per atom in nine of ten, but about one magnetic run in fifty ended in another state."}, "notes": ["The moments are spins alone, and a site's is that within a sphere whose radius is about 0.4 of its atom's shortest bond.", "r²SCAN can make the volume of a compound of divalent Eu 5% too small.", "r²SCAN puts europium's filled 4f states too high, so the real gap may be much wider than r²SCAN's."], "caution": "Some of these results are doubtful; see the notes after them.", "values": {"magnetic_order": "ferromagnetic", "kind_of_order_is_decided_in_this_method": true, "net_moment_μB_per_formula_unit": 7.0, "magnetisation_T": 0.7, "site_moments_μB": {"Eu": 6.87}, "list_of_orders": [{"order": "parallel spins", "energy_meV_per_magnetic_atom": 0}, {"order": "spins opposed in half of the Eu–Eu pairs at 4.68 Å, all at 4.99 Å, half at 6.00 Å, half at 6.14 Å and none at 6.63 Å", "energy_meV_per_magnetic_atom": 1.1}, {"order": "spins opposed in half of the Eu–Eu pairs at 4.68 Å, half at 4.99 Å, half at 6.00 Å, half at 6.14 Å and none at 6.63 Å", "energy_meV_per_magnetic_atom": 1.2}, {"order": "spins opposed in none of the Eu–Eu pairs at 4.68 Å, all at 4.99 Å, all at 6.00 Å, all at 6.14 Å and none at 6.63 Å", "energy_meV_per_magnetic_atom": 1.4}]}, "structure": {"cell": {"a": 6.634, "b": 7.555, "c": 11.288, "beta": 124.29}, "sites": [["Eu", "4e", 0.2073, 0.1163, 0.2494], ["P", "4e", 0.132, 0.6071, 0.0661], ["S", "4e", 0.0856, 0.1989, 0.9397], ["S", "4e", 0.2812, 0.6874, 0.9599], ["S", "4e", 0.369, 0.4995, 0.2609]], "relaxed_in": "r²SCAN", "starting_structure": "a measured one from the Crystallography Open Database"}, "ground_state": {"method": "r²SCAN", "program": "dft", "energy_above_hull_meV_per_atom": 0}, "notes_on_the_results": {"notes": ["By their coarse meshes of k-points, the list's energies can be several meV off.", "The pairs that S bridges at over 140° are Eu–S–Eu at 6.00 to 6.63 Å (150 to 157°).", "This is the lowest state found from 13 collinear starts. The list's distances and energies, per Eu, are from rougher runs with fewer k-points, on the structure relaxed from parallel spins. With the full k-points, and relaxed only where that promised a gain, the best other state lies 1.1 meV per Eu higher. The list leaves out further states, from +1.5 up."]}}